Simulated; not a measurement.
{"property": "migration barrier, by several methods", "host": "Si2N2O", "host_structure": "orthorhombic", "defect": "interstitial Co", "charge": 1, "unpaired_electrons": 2, "definition": "The highest point of the lowest path that was found on which the guest can travel without end in at least one direction, counted from the defect's lowest form (a form is a relaxed local minimum), at a fixed charge and spin. As for diffusion in equilibrium, the path needn't pass through that form, though a guest that starts there has to get out of it first. The guest may take a host atom's site while that atom stays beside it (within 3.3 Å for the lowest form, unless the path has a lower one, and about 4.7 Å on the way, or 0.3 Å more in the larger cell). It leaves out the energy to form the defect, and any trapping at others. That path is r²SCAN's, for travel along [0 0 1]. A rough first look in r²SCAN tried the charges +3, +2, +1 and 0, and set aside +3, for which it had no lowest form that held its carriers. This one was taken as the lowest of the rest over part of the gap. It needn't be the stable one at a given Fermi level.", "in_every_method": "The structures are r²SCAN's, in fixed supercells on the host's r²SCAN lattice, and the other methods' values are at those. A method shares the doubts of those that it builds on. There is no zero-point, thermal or spin–orbit term, and the two functionals have no added dispersion term. The number of unpaired electrons is held. A charged cell has a uniform background, and no correction, which would nearly cancel in a barrier.", "check_against_measurements": "The only measured barriers of interstitials in oxides were of H, Li and He in TiO₂, SnO₂ and In₂O₃. The methods agreed far better with each other than with those. The search can miss a lower form or path, which no later method would mend, and a measured barrier can include trapping or be along a harder direction.", "methods": [{"method": "r²SCAN", "program": "dft", "how": "Plane-wave PAW DFT, on the host's r²SCAN lattice, with the supercell fixed and all atoms free. Forms were relaxed from many starts and joined by climbing-image elastic bands, in r²SCAN at 420 eV, in 80 sites with one mean-value k-point. The search then went on from its low forms and hops in 240 sites with the Γ point. In all it took 105 relaxations and 49 bands in r²SCAN. r²SCAN's barrier is from single points on the deciding structures, at 520 eV with one mean-value k-point. Those runs were made earlier, and aren't among the times below.", "known_error": "It missed 5 measured barriers in oxides by 0.42 eV on average (at worst 1.16 too low).", "barrier_eV": 0.29}, {"method": "HSE06", "program": "dft", "how": "r²SCAN's value, plus the change from r²SCAN to HSE06 in self-consistent single points, in 80 sites at 520 eV with one mean-value k-point.", "known_error": "It missed 5 measured barriers in oxides by 0.44 eV on average (at worst 1.17 too low).", "barrier_eV": 0.26}, {"method": "RPA+ on r²SCAN's orbitals", "program": "dft", "how": "r²SCAN's value, plus the change from r²SCAN to exact exchange with random-phase correlation and a local short-range correction, evaluated once on r²SCAN's orbitals. That is for the whole cell of 80 sites at 500 eV, without the cores' correlation, at the one k-point (½, ½, 0).", "known_error": "It missed 5 measured barriers in oxides by 0.47 eV on average (at worst 1.16 too low). Another k-point moved its change by up to 0.24 eV in a test with a small gap, and by 0.03 or less in four others.", "barrier_eV": 0.35, "each_run_with_its_scf": ["10.8 minutes on 32 vCPUs, with 20 GiB", "13.9 minutes on 32 vCPUs, with 20 GiB"]}, {"method": "RPA+ on HSE06's orbitals", "program": "dft", "how": "HSE06's value, plus the change from HSE06 to exact exchange with random-phase correlation and a local short-range correction, evaluated once on HSE06's orbitals. That is for the whole cell of 80 sites at 500 eV, without the cores' correlation, at the one k-point (½, ½, 0).", "known_error": "It missed 5 measured barriers in oxides by 0.47 eV on average (at worst 1.16 too low). Other k-points moved its change by up to 0.05 eV in five hops in Si and Ge.", "barrier_eV": 0.35, "each_run_with_its_scf": ["15.1 minutes on 32 vCPUs, with 30 GiB", "15.2 minutes on 32 vCPUs, with 30 GiB"]}, {"method": "CCSD(T) embedded in RPA+", "program": "dft", "how": "The value in RPA+ on HSE06's orbitals, plus the change when coupled cluster with singles, doubles and perturbative triples replaces it for 56 electrons on and around 1 Co, 3 O and 2 N, in the same cell and at the same k-point. It keeps about 8 to 11 virtual natural orbitals for each occupied one, with an MP2 correction for more. The rest of the crystal stays in RPA+.", "known_error": "It missed 5 measured barriers in oxides by 0.46 eV on average (at worst 1.13 too low). A larger region or more virtual orbitals moved it by up to 0.03 eV in five simple closed-shell hops.", "doubts": ["Some of these results are doubtful; see the notes after them."], "barrier_eV": 0.39, "each_run_with_its_scf_and_rpa": ["51.5 minutes on 60 vCPUs, with 90 GiB", "57.1 minutes on 60 vCPUs, with 79 GiB"], "notes_on_the_results": {"doubts": ["The program warned of embedding_open_shell_cut, as given below."]}}], "warnings_in_those_runs": {"correlation_precision": "With these settings, the correlated method runs partly below double precision.", "embedding_open_shell_cut": "Energy differences, such as spin gaps, can be wrong by several tenths of an eV."}, "structures": {"about": "r²SCAN's places in the smaller cell, in Å, of the atoms near the change, at the minimum and then at the saddle, where like atoms are paired by nearness. The saddle needn't lie beside the minimum, so the arrows needn't show a single hop, and an atom's periodic image may be nearer to the guest than the place that is shown. A star marks CCSD(T)'s region.", "unit_cell_ang": [[8.884, 0.0, 0.0], [0.0, 5.501, 0.0], [0.0, 0.0, 4.856]], "supercell_ang": [[8.884, -5.501, 0.0], [8.884, 5.501, 0.0], [0.0, -5.501, 9.712]], "atoms": ["Co* 0.00 0.00 0.00 → -0.18 -0.56 1.32", "O* -0.01 0.79 2.59 → 0.01 0.89 2.69", "O* -0.01 -2.25 0.24 → -0.03 -2.29 0.26", "N* 1.84 1.27 -0.25 → 1.93 1.31 -0.28", "N* -1.85 1.27 -0.25 → -1.90 1.27 -0.27", "O* -0.01 0.78 -2.18 → 0.00 0.81 -2.21", "N -2.52 -0.08 2.16 → -2.37 -0.13 2.11", "Si -1.60 -2.69 0.48 → -1.63 -2.71 0.47", "Si -1.58 1.15 2.91 → -1.60 1.19 2.93", "Si 1.58 1.16 -1.98 → 1.56 1.17 -1.96", "N 2.50 -0.08 2.16 → 2.44 -0.08 2.13", "Si -1.60 1.16 -1.98 → -1.57 1.14 -1.96", "N 2.48 -1.44 -0.28 → 2.48 -1.43 -0.28", "Si -2.89 0.06 0.49 → -2.88 0.05 0.46", "Si 1.57 -2.69 0.48 → 1.58 -2.69 0.47", "N -2.51 -1.44 -0.28 → -2.56 -1.48 -0.29", "Si 2.87 0.07 0.49 → 2.87 0.08 0.46", "Si 1.56 1.16 2.91 → 1.62 1.21 2.92", "N -1.95 -2.83 2.15 → -1.97 -2.87 2.15", "N 1.93 -2.83 2.15 → 1.91 -2.82 2.15", "O -0.01 3.21 0.22 → 0.00 3.15 0.26", "Si 1.55 2.85 0.49 → 1.57 2.84 0.47", "Si -1.57 2.84 0.49 → -1.58 2.81 0.48", "Si -2.89 -1.60 2.91 → -2.87 -1.61 2.91"]}, "run_times": ["r²SCAN single point, in the DFT code, 2 runs (81 atoms): 16 to 23 s each on 16 vCPUs (AMD EPYC).", "HSE06 single point, in the DFT code, 2 runs (81 atoms): 93 to 149 s each on 16 vCPUs (AMD EPYC).", "RPA+ single point on r²SCAN's orbitals, in the DFT code, 2 runs (81 atoms): 651 to 834 s each on 32 vCPUs (AMD EPYC).", "RPA+ single point on HSE06's orbitals, in the DFT code, 2 runs (81 atoms): 907 to 911 s each on 32 vCPUs (AMD EPYC).", "CCSD(T) within RPA+ single point on HSE06's orbitals, in the DFT code, 2 runs (81 atoms): 3,092 to 3,427 s each on 60 vCPUs (Intel Xeon)."]}